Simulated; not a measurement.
{"series": "F, at the vacancy that O187 leaves in a stack of Al₂O₃ on Al₀.₂₅Ga₀.₇₅N(0001), and in stacks of the same bonding, by the channel's share of Al", "what_changes": "the channel's share of Al", "about": "These values are gathered from the members' own records, and the series may have further members that aren't given here. A pair of members is compared in the methods that have both. The methods disagree on it if two put it in opposite orders, each by more than any stated margin, and it's otherwise too close to tell if one is within that margin. Signs are counted likewise. A percentage is null where the mean size is within the margin. Agreement between methods doesn't show that they're right.", "quantities": [{"quantity": "the binding energy against the free atoms or radicals, in eV, with the Fermi level at mid-gap in the material that each member names", "methods_and_checks": [{"for": ["0%: a vacancy of O, with GaN"], "about": "Plane-wave PAW DFT, with waves that fade out about a cutoff of 510 eV and end at 561, the one k-point (¼, ¼, ¼) and 0.01 eV of Gaussian smearing. The meta-GGA r²SCAN and the screened hybrid HSE06 each relaxed all the atoms, at a fixed lattice. The learned potential PET-MAD proposed the forms. Each defect is in its lowest held charge, and a group such as OH is whole unless a note says otherwise. A layer's band edges are calculated apart, in the same functional on a k-mesh, and lined up by the potential at its inner atoms. They are the bulk material's, and lack a thin layer's confinement, though a monolayer's are those of the lone sheet. A crystal's have r²SCAN's shift from spin–orbit coupling, which nothing else has, and a glass's lie in the tails of its bands. Against 10 measured activation energies of H₂'s reaction with dangling bonds and of the H's loss, with zero-point terms, HSE06 was 0.35 eV off on average (16% of their size). That missed our marks, but beat predicting no change between like cases. The others' mean misses were: HISS 0.36 eV (17%), r²SCAN 0.39 eV (18%). At the Si and Ge of a channel, its barriers counted from H₂ in the gas were on average 0.33 eV too low (21%), and its energies to free an H atom 0.48 eV too high (18%). Some of the measured barriers count from H₂ dissolved in the oxide, which could move that first error by 0.1 eV (6%) either way. Those are all in Si, SiGe, SiC or SiO₂, and no other material's, passivant's or step's energy was checked. r²SCAN's anharmonic X–H stretches were on average 2.6% from 12 measured ones, some of them on free surfaces. That failed our check, as it did no better between like cases than predicting no change. Against 10 measured levels of dangling bonds at Si and SiC under SiO₂, HSE06 was 0.58 eV off on average (28% of the gap). That failed our check, as it did no better between like cases than predicting no change. On Si its +1/0 levels were on average 0.31 eV too low (28%), and its 0/−1 levels 0.13 eV too high (12%). On SiC those of a C adatom over a second-layer C, which may not be the measured centre, were 2.01 eV too high (62%). On the hollow site, which was tried afterwards, its +1/0 level was 0.43 eV too low (13%), and its 0/−1 level 0.92 eV too high (28%). Against 46 measured levels of main-group defects in bulk crystals, placed in the middle of such stacks' channels, HSE06 gave a value for 43, and was 0.13 eV off on average (7% of the gap). That missed our marks, but beat predicting no change between like cases. Against 24 measured levels of transition metals placed likewise, HSE06 was 0.18 eV off on average (13% of the gap). That passed our check. Against 9 measured levels in insulators, which are less surely assigned, HSE06 gave a value for 7, and was 0.54 eV off on average (8% of the insulator's calculated gap), mostly too low. That missed our marks, but beat predicting no change between like cases. Against 36 measured valence offsets at insulators, HSE06 was 0.73 eV off on average (36% of their size), mostly too low. That missed our marks, but beat predicting no change between like cases. HSE06's isotropic hyperfine couplings were a median of 22% from 9 measured ones. That missed our marks, but beat predicting no change between like cases. For Al₂O₃ on GaN(0001), the HSE06 barrier for holes from GaN into amorphous Al₂O₃, at its (0001) face, is 0.65 eV (60%) under the median of 5 laboratories' measurements, which span 1.4 eV. For Al₂O₃ on GaN(0001), the HSE06 barrier for holes from GaN into amorphous Al₂O₃, at its (000-1) face, is 0.56 eV (28%) under one laboratory's measurement. For Al₂O₃ on GaN(0001), the HSE06 barrier for electrons from GaN into amorphous Al₂O₃, at its (0001) face, is 0.40 eV (18%) under one laboratory's measurement. On Al₂O₃ on GaN(0001): The disorder of so small a cell leaves a built-in field of about 0.9 V/nm in the film, in HSE06, which shifts its levels with depth. The Al₂O₃ has partly ordered, following the crystal, with its O in five planes, so it is no true glass, though its band edges are taken as the glass's."}, {"for": ["25%: a vacancy of O, with Al₀.₂₅Ga₀.₇₅N"], "about": "Plane-wave PAW DFT, with waves that fade out about a cutoff of 510 eV and end at 561, the one k-point (¼, ¼, ¼) and 0.01 eV of Gaussian smearing. The meta-GGA r²SCAN and the screened hybrid HSE06 each relaxed all the atoms, at a fixed lattice. The learned potential PET-MAD proposed the forms. Each defect is in its lowest held charge, and a group such as OH is whole unless a note says otherwise. A layer's band edges are calculated apart, in the same functional on a k-mesh, and lined up by the potential at its inner atoms. They are the bulk material's, and lack a thin layer's confinement, though a monolayer's are those of the lone sheet. A crystal's have r²SCAN's shift from spin–orbit coupling, which nothing else has, and a glass's lie in the tails of its bands. Against 10 measured activation energies of H₂'s reaction with dangling bonds and of the H's loss, with zero-point terms, HSE06 was 0.35 eV off on average (16% of their size). That missed our marks, but beat predicting no change between like cases. The others' mean misses were: HISS 0.36 eV (17%), r²SCAN 0.39 eV (18%). At the Si and Ge of a channel, its barriers counted from H₂ in the gas were on average 0.33 eV too low (21%), and its energies to free an H atom 0.48 eV too high (18%). Some of the measured barriers count from H₂ dissolved in the oxide, which could move that first error by 0.1 eV (6%) either way. Those are all in Si, SiGe, SiC or SiO₂, and no other material's, passivant's or step's energy was checked. r²SCAN's anharmonic X–H stretches were on average 2.6% from 12 measured ones, some of them on free surfaces. That failed our check, as it did no better between like cases than predicting no change. Against 10 measured levels of dangling bonds at Si and SiC under SiO₂, HSE06 was 0.58 eV off on average (28% of the gap). That failed our check, as it did no better between like cases than predicting no change. On Si its +1/0 levels were on average 0.31 eV too low (28%), and its 0/−1 levels 0.13 eV too high (12%). On SiC those of a C adatom over a second-layer C, which may not be the measured centre, were 2.01 eV too high (62%). On the hollow site, which was tried afterwards, its +1/0 level was 0.43 eV too low (13%), and its 0/−1 level 0.92 eV too high (28%). Against 46 measured levels of main-group defects in bulk crystals, placed in the middle of such stacks' channels, HSE06 gave a value for 43, and was 0.13 eV off on average (7% of the gap). That missed our marks, but beat predicting no change between like cases. Against 24 measured levels of transition metals placed likewise, HSE06 was 0.18 eV off on average (13% of the gap). That passed our check. Against 9 measured levels in insulators, which are less surely assigned, HSE06 gave a value for 7, and was 0.54 eV off on average (8% of the insulator's calculated gap), mostly too low. That missed our marks, but beat predicting no change between like cases. Against 36 measured valence offsets at insulators, HSE06 was 0.73 eV off on average (36% of their size), mostly too low. That missed our marks, but beat predicting no change between like cases. HSE06's isotropic hyperfine couplings were a median of 22% from 9 measured ones. That missed our marks, but beat predicting no change between like cases. For Al₂O₃ on Al₀.₂₅Ga₀.₇₅N(0001), the HSE06 barrier for holes from Al₀.₂₅Ga₀.₇₅N into amorphous Al₂O₃, at its (0001) face, is 0.77 eV (77%) under the median of 2 laboratories' measurements. For Al₂O₃ on Al₀.₂₅Ga₀.₇₅N(0001), the HSE06 barrier for electrons from Al₀.₂₅Ga₀.₇₅N into amorphous Al₂O₃, at its (0001) face, is 0.64 eV (30%) under one laboratory's measurement. On Al₂O₃ on Al₀.₂₅Ga₀.₇₅N(0001): The disorder of so small a cell leaves a built-in field of about 0.6 V/nm in the film, in HSE06, which shifts its levels with depth. The Al₂O₃ has partly ordered, following the crystal, with its O in five planes, so it is no true glass, though its band edges are taken as the glass's."}], "members": [{"member": "0%: a vacancy of O, with GaN", "note": "At mid-gap HSE06 has the charge 0 when bare, and +1 with the passivant. Bare: In r²SCAN charge +2 lies 1.06 eV lower, by its relaxation alone, once the defect has moved to a site nearby, which isn't counted here. Bare: In HSE06's charge 0, −1 and −2 a neighbouring N has moved into the vacant site and left its own, which makes another defect. So a level between such a charge and another joins two different defects. Bare: In charge +2 the atoms ended in different forms in HSE06 and r²SCAN, so part of their difference is one of structure. ", "HSE06": 6.71, "HISS": 6.96, "r²SCAN": 6.75}, {"member": "25%: a vacancy of O, with Al₀.₂₅Ga₀.₇₅N", "note": "At mid-gap HSE06 has the charge 0 when bare, and +1 with the passivant. Bare: In r²SCAN charge +2 lies 3.82 eV lower, by its relaxation alone, once the defect has moved to a site nearby, which isn't counted here. Bare: In HSE06's charge +1, 0, −1 and −2 a neighbouring N has moved into the vacant site and left its own, which makes another defect. So a level between such a charge and another joins two different defects.", "HSE06": 6.73, "HISS": 7.0, "r²SCAN": 6.75}], "agreement": {"margin": 0.05, "all methods": {"on_each_member's_sign": {"agree": 2, "disagree": 0}, "on_each_pair's_order": {"agree": 0, "disagree": 0, "too_close_to_tell": 1}}, "HISS against HSE06": {"on_each_member's_sign": {"agree": 2, "disagree": 0}, "on_each_pair's_order": {"agree": 0, "disagree": 0, "too_close_to_tell": 1}, "mean_difference": 0.26, "mean_absolute_difference_as_percent_of_the_mean_size": 3.9, "mean_absolute_difference_in_changes_between_members_as_percent_of_their_mean_size": null}, "r²SCAN against HSE06": {"on_each_member's_sign": {"agree": 2, "disagree": 0}, "on_each_pair's_order": {"agree": 0, "disagree": 0, "too_close_to_tell": 1}, "mean_difference": 0.03, "mean_absolute_difference_as_percent_of_the_mean_size": 0.4, "mean_absolute_difference_in_changes_between_members_as_percent_of_their_mean_size": null}}}, {"quantity": "the energy that passivation takes up, in eV, with atoms exchanged with their elements and the Fermi level at mid-gap in the material that each member names", "methods_and_checks": [{"for": ["0%: a vacancy of O, with GaN"], "about": "Plane-wave PAW DFT, with waves that fade out about a cutoff of 510 eV and end at 561, the one k-point (¼, ¼, ¼) and 0.01 eV of Gaussian smearing. The meta-GGA r²SCAN and the screened hybrid HSE06 each relaxed all the atoms, at a fixed lattice. The learned potential PET-MAD proposed the forms. Each defect is in its lowest held charge, and a group such as OH is whole unless a note says otherwise. A layer's band edges are calculated apart, in the same functional on a k-mesh, and lined up by the potential at its inner atoms. They are the bulk material's, and lack a thin layer's confinement, though a monolayer's are those of the lone sheet. A crystal's have r²SCAN's shift from spin–orbit coupling, which nothing else has, and a glass's lie in the tails of its bands. Against 10 measured activation energies of H₂'s reaction with dangling bonds and of the H's loss, with zero-point terms, HSE06 was 0.35 eV off on average (16% of their size). That missed our marks, but beat predicting no change between like cases. The others' mean misses were: HISS 0.36 eV (17%), r²SCAN 0.39 eV (18%). At the Si and Ge of a channel, its barriers counted from H₂ in the gas were on average 0.33 eV too low (21%), and its energies to free an H atom 0.48 eV too high (18%). Some of the measured barriers count from H₂ dissolved in the oxide, which could move that first error by 0.1 eV (6%) either way. Those are all in Si, SiGe, SiC or SiO₂, and no other material's, passivant's or step's energy was checked. r²SCAN's anharmonic X–H stretches were on average 2.6% from 12 measured ones, some of them on free surfaces. That failed our check, as it did no better between like cases than predicting no change. Against 10 measured levels of dangling bonds at Si and SiC under SiO₂, HSE06 was 0.58 eV off on average (28% of the gap). That failed our check, as it did no better between like cases than predicting no change. On Si its +1/0 levels were on average 0.31 eV too low (28%), and its 0/−1 levels 0.13 eV too high (12%). On SiC those of a C adatom over a second-layer C, which may not be the measured centre, were 2.01 eV too high (62%). On the hollow site, which was tried afterwards, its +1/0 level was 0.43 eV too low (13%), and its 0/−1 level 0.92 eV too high (28%). Against 46 measured levels of main-group defects in bulk crystals, placed in the middle of such stacks' channels, HSE06 gave a value for 43, and was 0.13 eV off on average (7% of the gap). That missed our marks, but beat predicting no change between like cases. Against 24 measured levels of transition metals placed likewise, HSE06 was 0.18 eV off on average (13% of the gap). That passed our check. Against 9 measured levels in insulators, which are less surely assigned, HSE06 gave a value for 7, and was 0.54 eV off on average (8% of the insulator's calculated gap), mostly too low. That missed our marks, but beat predicting no change between like cases. Against 36 measured valence offsets at insulators, HSE06 was 0.73 eV off on average (36% of their size), mostly too low. That missed our marks, but beat predicting no change between like cases. HSE06's isotropic hyperfine couplings were a median of 22% from 9 measured ones. That missed our marks, but beat predicting no change between like cases. For Al₂O₃ on GaN(0001), the HSE06 barrier for holes from GaN into amorphous Al₂O₃, at its (0001) face, is 0.65 eV (60%) under the median of 5 laboratories' measurements, which span 1.4 eV. For Al₂O₃ on GaN(0001), the HSE06 barrier for holes from GaN into amorphous Al₂O₃, at its (000-1) face, is 0.56 eV (28%) under one laboratory's measurement. For Al₂O₃ on GaN(0001), the HSE06 barrier for electrons from GaN into amorphous Al₂O₃, at its (0001) face, is 0.40 eV (18%) under one laboratory's measurement. On Al₂O₃ on GaN(0001): The disorder of so small a cell leaves a built-in field of about 0.9 V/nm in the film, in HSE06, which shifts its levels with depth. The Al₂O₃ has partly ordered, following the crystal, with its O in five planes, so it is no true glass, though its band edges are taken as the glass's."}, {"for": ["25%: a vacancy of O, with Al₀.₂₅Ga₀.₇₅N"], "about": "Plane-wave PAW DFT, with waves that fade out about a cutoff of 510 eV and end at 561, the one k-point (¼, ¼, ¼) and 0.01 eV of Gaussian smearing. The meta-GGA r²SCAN and the screened hybrid HSE06 each relaxed all the atoms, at a fixed lattice. The learned potential PET-MAD proposed the forms. Each defect is in its lowest held charge, and a group such as OH is whole unless a note says otherwise. A layer's band edges are calculated apart, in the same functional on a k-mesh, and lined up by the potential at its inner atoms. They are the bulk material's, and lack a thin layer's confinement, though a monolayer's are those of the lone sheet. A crystal's have r²SCAN's shift from spin–orbit coupling, which nothing else has, and a glass's lie in the tails of its bands. Against 10 measured activation energies of H₂'s reaction with dangling bonds and of the H's loss, with zero-point terms, HSE06 was 0.35 eV off on average (16% of their size). That missed our marks, but beat predicting no change between like cases. The others' mean misses were: HISS 0.36 eV (17%), r²SCAN 0.39 eV (18%). At the Si and Ge of a channel, its barriers counted from H₂ in the gas were on average 0.33 eV too low (21%), and its energies to free an H atom 0.48 eV too high (18%). Some of the measured barriers count from H₂ dissolved in the oxide, which could move that first error by 0.1 eV (6%) either way. Those are all in Si, SiGe, SiC or SiO₂, and no other material's, passivant's or step's energy was checked. r²SCAN's anharmonic X–H stretches were on average 2.6% from 12 measured ones, some of them on free surfaces. That failed our check, as it did no better between like cases than predicting no change. Against 10 measured levels of dangling bonds at Si and SiC under SiO₂, HSE06 was 0.58 eV off on average (28% of the gap). That failed our check, as it did no better between like cases than predicting no change. On Si its +1/0 levels were on average 0.31 eV too low (28%), and its 0/−1 levels 0.13 eV too high (12%). On SiC those of a C adatom over a second-layer C, which may not be the measured centre, were 2.01 eV too high (62%). On the hollow site, which was tried afterwards, its +1/0 level was 0.43 eV too low (13%), and its 0/−1 level 0.92 eV too high (28%). Against 46 measured levels of main-group defects in bulk crystals, placed in the middle of such stacks' channels, HSE06 gave a value for 43, and was 0.13 eV off on average (7% of the gap). That missed our marks, but beat predicting no change between like cases. Against 24 measured levels of transition metals placed likewise, HSE06 was 0.18 eV off on average (13% of the gap). That passed our check. Against 9 measured levels in insulators, which are less surely assigned, HSE06 gave a value for 7, and was 0.54 eV off on average (8% of the insulator's calculated gap), mostly too low. That missed our marks, but beat predicting no change between like cases. Against 36 measured valence offsets at insulators, HSE06 was 0.73 eV off on average (36% of their size), mostly too low. That missed our marks, but beat predicting no change between like cases. HSE06's isotropic hyperfine couplings were a median of 22% from 9 measured ones. That missed our marks, but beat predicting no change between like cases. For Al₂O₃ on Al₀.₂₅Ga₀.₇₅N(0001), the HSE06 barrier for holes from Al₀.₂₅Ga₀.₇₅N into amorphous Al₂O₃, at its (0001) face, is 0.77 eV (77%) under the median of 2 laboratories' measurements. For Al₂O₃ on Al₀.₂₅Ga₀.₇₅N(0001), the HSE06 barrier for electrons from Al₀.₂₅Ga₀.₇₅N into amorphous Al₂O₃, at its (0001) face, is 0.64 eV (30%) under one laboratory's measurement. On Al₂O₃ on Al₀.₂₅Ga₀.₇₅N(0001): The disorder of so small a cell leaves a built-in field of about 0.6 V/nm in the film, in HSE06, which shifts its levels with depth. The Al₂O₃ has partly ordered, following the crystal, with its O in five planes, so it is no true glass, though its band edges are taken as the glass's."}], "members": [{"member": "0%: a vacancy of O, with GaN", "note": "At mid-gap HSE06 has the charge 0 when bare, and +1 with the passivant. Bare: In r²SCAN charge +2 lies 1.06 eV lower, by its relaxation alone, once the defect has moved to a site nearby, which isn't counted here. Bare: In HSE06's charge 0, −1 and −2 a neighbouring N has moved into the vacant site and left its own, which makes another defect. So a level between such a charge and another joins two different defects. Bare: In charge +2 the atoms ended in different forms in HSE06 and r²SCAN, so part of their difference is one of structure. ", "HSE06": -5.94, "HISS": -6.31, "r²SCAN": -5.9}, {"member": "25%: a vacancy of O, with Al₀.₂₅Ga₀.₇₅N", "note": "At mid-gap HSE06 has the charge 0 when bare, and +1 with the passivant. Bare: In r²SCAN charge +2 lies 3.82 eV lower, by its relaxation alone, once the defect has moved to a site nearby, which isn't counted here. Bare: In HSE06's charge +1, 0, −1 and −2 a neighbouring N has moved into the vacant site and left its own, which makes another defect. So a level between such a charge and another joins two different defects.", "HSE06": -5.96, "HISS": -6.35, "r²SCAN": -5.9}], "agreement": {"margin": 0.05, "all methods": {"on_each_member's_sign": {"agree": 2, "disagree": 0}, "on_each_pair's_order": {"agree": 0, "disagree": 0, "too_close_to_tell": 1}}, "HISS against HSE06": {"on_each_member's_sign": {"agree": 2, "disagree": 0}, "on_each_pair's_order": {"agree": 0, "disagree": 0, "too_close_to_tell": 1}, "mean_difference": -0.38, "mean_absolute_difference_as_percent_of_the_mean_size": 6.4, "mean_absolute_difference_in_changes_between_members_as_percent_of_their_mean_size": null}, "r²SCAN against HSE06": {"on_each_member's_sign": {"agree": 2, "disagree": 0}, "on_each_pair's_order": {"agree": 0, "disagree": 0, "too_close_to_tell": 1}, "mean_difference": 0.05, "mean_absolute_difference_as_percent_of_the_mean_size": 0.8, "mean_absolute_difference_in_changes_between_members_as_percent_of_their_mean_size": null}}}]}